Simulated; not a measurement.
{"formula": "CuGaTeSe", "space_group": "Cc", "property": "vacancy", "of": {"defect": "Te vacancy", "charge": 0}, "method": {"name": "r²SCAN+rVV10 supercell, relaxed in a fixed cell", "program": "dft", "known_error": "In 25 pure metals the vacancy's energy was 0.3 eV from the measured one on average and up to 1.1 eV off, and five vacancies other than O's in compounds with a gap were 0.2 to 1.1 eV too low; no alloy or metallic compound was checked, and of magnetic compounds only two oxides, whose O vacancies were 0.3 and 0.9 eV too high."}, "notes": ["It is in a supercell of 64 atoms that repeats every 11.6 Å.", "In the compound the chemical potential of Te is at most its element's, and wherever it is lower, the vacancy costs less by as much.", "Only the neutral defect was calculated, though in a crystal with a gap a charged one may cost less.", "The values leave out spin–orbit coupling.", "The remaining notes are on the crystal's structure and ground state.", "r²SCAN+rVV10 puts Cu's and Ag's filled d levels too high, so such a compound's gap is typically 0.6 to 1.1 eV too narrow, and can close."], "values": {"formation_energy_with_its_atom_put_in_its_element_eV": 2.64, "the_same_with_no_atom_moved_eV": 3.77, "element_as": "trigonal Te (space group P3_121)", "change_of_net_moment_muB": 0.0}, "structure": {"cell": {"a": 8.189, "b": 8.187, "c": 7.026, "beta": 125.01}, "sites": [["Cu", "4a", 0, 0.138, 0], ["Ga", "4a", 0.0242, 0.3854, 0.4995], ["Te", "4a", 0.1337, 0.1195, 0.7503], ["Se", "4a", 0.1417, 0.3725, 0.2492]], "relaxed_in": "r²SCAN+rVV10", "starting_structure": "a calculated one from the Open Quantum Materials Database"}, "ground_state": {"method": "r²SCAN+rVV10", "program": "dft", "energy_above_hull_meV_per_atom": 14, "magnetic_order": "none"}, "notes_on_the_results": {"notes": ["Relaxing moves the nearest atoms: 2 Cu by 0.47 Å outwards on average; 2 Ga by 0.55 Å inwards on average. The only distance that shortens by 0.4 Å or more, to under 3.6 Å, is Ga–Ga, from 4.18 to 2.84 Å.", "The crystal's gap in r²SCAN+rVV10 is 0.67 eV, and the vacancy leaves no level deep in it, and no free electrons or holes. Its empty levels lie down to about 0.1 eV under the conduction band, and its filled levels lie in the valence band or near it, so any electrons that it frees lie that low, which doesn't rule out a deep donor.", "A learned potential (PET-OMat) gave DFT its first guess. It also pushed the atoms around this vacancy to look for other minima, and the lowest that it reached in that way led DFT to a higher form. From the undistorted crystal, DFT reached the same energy. Also relaxed: the same site from a pushed guess, 0.33 eV higher (its largest move is Cu's 1.47 Å and its shortest new contact is Cu–Cu at 2.42 Å)."]}, "run_times": {"this_property": ["The learned potential PET-OMat, relaxations of a supercell with a vacancy (63 atoms, 1 defect position): 28 s on 16 vCPUs (Intel Xeon).", "r²SCAN+rVV10 relaxation in a fixed cell, 4 runs (9 k-points): from 79 s (63 atoms, 6 steps) to 3.1 min (63 atoms, 8 steps) on 16 vCPUs (Intel Xeon), summing to 8.9 min.", "r²SCAN+rVV10 single point, 8 runs (63 atoms): from 47 s (9 k-points) to 3.3 min (9 k-points, spin-polarised) on 16 vCPUs (Intel Xeon), summing to 18 min.", "r²SCAN+rVV10 single point (8 atoms, 72 k-points): 13 s on 4 vCPUs (Intel Xeon).", "Together these used 7.3 vCPU-hours.", "Its runs, timed or not, include those on the perfect crystal, but not any shared ones behind its element's energy."]}}